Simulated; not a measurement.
{"formula": "BaBPO5", "space_group": "P3_221", "property": "point defect", "of": {"defect": "Ba vacancy"}, "method": {"name": "r²SCAN supercell at one k-point, searched from several starting structures in PBEsol, corrected for its size, and set against HSE06's band edges", "program": "VASP 6.6.1, with our DFT code for the band edges and the permittivity, and pydefect 0.10.1 for the correction", "known_error": "This sort of defect wasn't checked systematically, but donors' levels deeper than 0.1 eV were 0.4 eV from measured ones on average, and anion vacancies' 0.6 eV, and localised holes were up to 0.8 eV too deep; formation energies were 0.5 eV off for Schottky and Frenkel pairs, nearly all in halides, and a like calculation of neutral oxygen vacancies was 0.8 eV off."}, "notes": ["The remaining notes are on the crystal's structure and ground state.", "The gap in r²SCAN is typically 20 to 30% too narrow, by our tests."], "caution": "Some of these results are doubtful; see the notes after them.", "values": {"host_band_gap_eV": 7.53, "stable_charges": null, "transition_levels": [{"charges": "0/-1", "above_valence_band_eV": null, "below_conduction_band_eV": null}, {"charges": "-1/-2", "above_valence_band_eV": 2.07, "below_conduction_band_eV": 5.46, "kind": "hole localised at the defect"}], "formation_energy_with_fermi_level_at_valence_band_top_eV": {"+2": 3.7, "+1": 4.02, "0": null, "-1": 4.84, "-2": 6.91}, "formation_energy_with_fermi_level_in_mid_gap_eV": -0.62, "growth_for_these_energies": {"favours_the_defect": "most", "chemical_potentials_from_elements_at_0_K_eV": {"Ba": -7.27}, "in_equilibrium_with": ["O₂ gas at 1000 K and 1 bar", "solid BPO₄ from the Materials Project"]}, "opposite_growth": {"chemical_potentials_from_elements_at_0_K_eV": {"Ba": -3.86}, "in_equilibrium_with": ["elemental P", "solid BaB₄O₇ from the Materials Project", "solid Ba₃(PO₄)₂ from the Materials Project"], "adds_to_formation_energy_eV": 3.41}, "unpaired_electrons": {"-1": 1, "-2": 0}, "capture_of_a_carrier": {"charge_before": -1, "captures": "electron", "zero_phonon_line_eV": 5.46, "relaxation_energy_eV": 1.4, "mean_phonon_energy_meV": 82, "huang_rhys_factor": 17.0, "classical_barrier_to_nonradiative_capture_eV": 2.94, "emission_peak_if_radiative_eV": 4.06, "emission_width_at_300_K_eV": 0.83}}, "structure": {"cell": {"a": 7.136, "c": 6.996}, "sites": [["Ba", "3a", 0.3939, 0, "2/3"], ["B", "3a", 0.9069, 0, "2/3"], ["P", "3b", 0.3891, 0, "1/6"], ["O", "3b", 0.9596, 0, "1/6"], ["O", "6c", 0.1391, 0.3216, 0.9633], ["O", "6c", 0.1433, 0.5702, 0.7006]], "relaxed_in": "r²SCAN", "starting_structure": "a measured one from the Crystallography Open Database"}, "ground_state": {"method": "r²SCAN", "program": "our DFT code", "energy_above_hull_meV_per_atom": 0, "magnetic_order": "none"}, "notes_on_the_results": {"notes": ["Charges from +4 to −2 were calculated, in a supercell of 72 atoms whose images lie 10.0 Å apart. There, at one mean-value k-point, away from Γ, VASP relaxed 42 defect structures with PBEsol, and then, with r²SCAN, the best at each charge that the defect held. A relaxation stops, often at its first step in the second functional, once it is predicted to gain under 4 meV more in the first or 8 meV in the second, and that gain is counted. One that runs out of steps may have up to 50 meV left. The size correction (after Kumagai and Oba) uses a static permittivity of 7.8.", "Aligned by the mean electrostatic potential, HSE06's valence-band top lies 0.85 eV below r²SCAN's, and its conduction-band bottom 0.31 eV above r²SCAN's, whose gap is 6.37 eV with the supercell's settings. Unless it is said below, a deep level stays put while those edges move, so its depth changes by that edge's shift.", "The level (0/−1) isn't given: a further hole may well be held like the one before it, but this method can't show how deeply. At the level (−1/−2) the hole is localised on a single O (one with 1 Ba and 1 P neighbours). Its energy is taken from the orbital that it empties, in the distorted cell with that orbital filled, since r²SCAN would spread it out, and moves with the valence-band top from r²SCAN to HSE06.", "At a charge of −2, its 10 nearest O (at first 2.68 to 2.92 Å away) move by up to 0.2 Å outwards and 0.1 Å inwards. At a charge of +1, with one unpaired electron and 75% of the atoms' spin on one O, one O atom nearby moves 2.0 Å, and then has 1 O at 1.36 Å. At a charge of +2, one O atom nearby moves 2.5 Å, and then has 2 O at 1.39 to 1.56 Å. At a charge of −1 the defect has the localised hole. 67% of its orbital is on one O, with 23% on another O nearby. The first O's bond to P, of 1.48 Å, lengthens by 0.05 Å, and its bond to Ba, of 2.58 Å, lengthens by 0.18 Å. The O moves 0.26 Å relative to those neighbours.", "At a charge of 0 it or the atoms near it can rearrange, but the best such structure that was found misses being stable by 0.63 eV where it comes nearest: one O atom nearby moves 1.1 Å, and then has 1 O at 1.50 Å and 1 P at 1.66 Å, while 3 other O atoms move 0.7 to 0.8 Å.", "At a charge of −1 the defect can capture an electron from the conduction-band bottom, which frees 5.46 eV. The atoms then move, by 3.7 amu^½ Å in mass-weighted distance, and give 1.40 eV to phonons, so the emission peaks at 4.06 eV. Of that relaxation, 0.40 eV is the correction for the cell's size, mostly for the ions' polarisation beyond it. The motion and its forces are only those within the cell. By the forces that set off that motion, the phonons' mean energy is 82 meV, and so the Huang–Rhys factor is 17. That makes the band 0.80 eV wide at half its height in the cold, and 0.83 eV at 300 K. The two states' parabolas cross 2.9 eV up, which is the classical barrier to capture without light. Any error in HSE06's gap passes into these energies. Stiff modes rule the phonons' mean energy, so the Huang–Rhys factor is a lower bound. The electron is taken from its band's edge, though by this method it first traps itself in this crystal, by 1.32 eV, which would lower the zero-phonon line by as much. In our tests in GaN, this method's emission peaks were 0.15 to 0.9 eV too low.", "At a charge of +2 at least one starting structure didn't settle, or rearranged the whole cell, and is left out. At a charge of 0 or above, the vacancy's holes can bond the anions around it in many ways. So further starting structures brought those anions together, or moved one towards the empty site. The most promising new structures, if any, were also relaxed in r²SCAN, and count where it finds them clearly lower. A still lower one isn't ruled out.", "These further numbers aren't settled. By r²SCAN's own states, at +2, +1, 0 and −2, without the trapped one, (+1/−2) lies 0.97 eV above the valence-band top.", "By this method a hole also traps itself in the perfect crystal, by 0.75 eV, so no more than the rest of its depth binds it to the defect. Whether a charge more positive than 0 is stable isn't known, since that turns on an energy that this method can't give.", "These numbers aren't settled, and are only for information. The charges that came out stable are +2, +1, −1 and −2. With the Fermi level at the valence-band top, the formation energy came out at 4.59 eV or less at a charge of 0. A bound isn't a run's energy, but that of the next charge with a weakly bound carrier added. Counted from the valence-band top, the runs put the level (+2/+1) at 0.32 eV and the level (+1/−1) at 0.41 eV.", "O₂ is taken as no richer than at 1000 K and 1 bar, and all else is at 0 K. With the Fermi level less than 4.07 eV below the conduction-band bottom its energy is below zero, so it would form until it had pushed the Fermi level back.", "The size correction reaches 1.6 eV, so the energy at a charge of −2 is less sure. Only the nearest neighbours are listed, so longer bonds may be left out. HSE06 often makes so wide a gap too narrow, by a few tenths of an eV or, in the widest, by over 2 eV, so levels may lie further from one edge or both than is given, and one just inside the true gap may be missed. The edges' error also passes into the formation energies of charged states, and of those with a shallow or localised carrier."]}, "run_times": {"this_property": ["Our DFT code, r²SCAN single point (24 atoms, 48 k-points): 18 s on 4 vCPUs (Intel Xeon Platinum 8375C).", "Our DFT code, HSE06 single point (24 atoms, 18 k-points): 37 s on 16 vCPUs (AMD EPYC).", "Our DFT code, r²SCAN single point with band energies (24 atoms, 80 k-points, bands at 4 k-points): 21 s on 4 vCPUs (Intel Xeon 6975P-C).", "Our DFT code, r²SCAN DFPT Γ-point phonons, permittivity and Born charges with their ground state (24 atoms, 48 k-points, further k-points of its own for the field's response): 55 s on 16 vCPUs (AMD EPYC).", "pydefect, finite-size charge corrections, 37 runs: 2 to 6 s each on 4 vCPUs, summing to 1.9 min.", "Its runs, timed or not, include those on the perfect crystal, and any on an element, but not those behind its hull of competing phases."]}}